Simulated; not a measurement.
{"formula": "MnSc2Se4", "space_group": "Fd-3m", "property": "surface energy and band edges", "of": {"face": "(1 1 0)", "termination": "half a plane of Sc, with Se at 0.10 Å beneath it as cut"}, "method": {"name": "r²SCAN on a slab", "program": "dft", "known_error": "Magnets with a gap are untested, and on ten faces of other crystals ionisation energies were on average 0.8 eV too low in r²SCAN and 0.4 eV off in HSE06, and up to 1.7 and 1.1 too low."}, "notes": ["Those differ slightly, which adds to the error of any difference between the runs, and can by itself fail a check.", "The slab was started in the crystal's magnetic order, and no other was tried at the face.", "The band edges are the crystal's own, and leave out the face's states in the gap.", "The moments are sizes, for each element's outermost atoms, however deep those lie. Each is within a sphere whose radius is about 0.4 of its atom's shortest bond, so a change in that bond at the face changes the value by that alone.", "The cut leaves half of one plane on each side, and a face that ends in a whole plane can have very different values.", "The cut breaks 6.9 Sc–Se (2.71 Å) and 4.6 Mn–Se (2.53 Å) bonds per nm², for the two new faces together.", "The slab's atoms weren't shaken in DFT, so any distortion that orders the orbitals at the face may have been missed. In our tests with a U on six faces whose ions have a choice of orbitals, shaking lowered two surface energies, by 12 and 23%.", "The slab is bare and stoichiometric. A learned potential (PET-OMat) chose its cut and starting positions, from which r²SCAN relaxed it, with its middle held. A reconstruction may have been missed.", "The remaining notes are on the crystal's structure and ground state.", "r²SCAN can choose the wrong magnetic order, or give one to a crystal that really has none."], "caution": "Some of these results are doubtful; see the notes after them.", "structure": {"origin_choice": 2, "cell": {"a": 11.119}, "sites": [["Mn", "8a", 0.125, 0.125, 0.125], ["Sc", "16d", 0.5, 0.5, 0.5], ["Se", "32e", 0.2564, 0.2564, 0.2564]], "relaxed_in": "r²SCAN", "starting_structure": "a calculated one from the Materials Project", "slab": {"atoms": 84, "thickness_A": 23.6, "surface_cell": {"a": 7.86, "b": 11.12, "gamma": 90.0}}}, "values": {"surface_energy_J_per_m2": 0.87, "ionisation_energy_eV": 5.61, "electron_affinity_eV": 4.31, "gap_at_face_eV": 0.74, "filled_surface_states_above_valence_top_eV": 0.56, "tensile_surface_stress_averaged_over_directions_N_per_m": 0.6, "outer_atoms_move_out_from_slab_middle_A": {"Sc": -0.35}, "moment_within_spheres_of_topmost_atoms_μB": {"Mn": 4.31}, "their_moment_within_spheres_in_the_crystal_μB": {"Mn": 4.3}}, "ground_state": {"method": "r²SCAN", "program": "dft", "energy_above_hull_meV_per_atom": 0, "magnetic_order": "antiferromagnetic"}, "notes_on_the_results": {"notes": ["Relaxing moves Mn atoms by up to 1.8 Å, so the values are of a face that has rearranged, and may no longer end as it was cut.", "A calculation of the band edges in HSE06 failed.", "Another cut of this face gives 0.81 J/m².", "Another cut of this face, which the learned potential puts about as low or lower, wasn't calculated to the end or failed a check.", "The remaining notes are on the crystal's structure and ground state.", "Without a U, the gap in r²SCAN of a compound with moments on an open d shell can be several times too narrow."]}, "run_times": {"this_property": ["The learned potential PET-OMat, first guess at the structure, which DFT may not use (28 atoms): 7 s on 4 vCPUs (AMD EPYC).", "The learned potential PET-OMat, screening and relaxations of candidate slabs, 4 runs: from 59 s (at most 96 atoms, 1 face) to 3.6 min (at most 138 atoms, 2 faces) on 16 vCPUs, summing to 8.8 min.", "r²SCAN single point, 21 runs (spin-polarised): from 26 s (28 atoms, 24 k-points) to 11 min (84 atoms, 35 k-points, cell with vacuum) on 16 vCPUs, summing to 60 min.", "r²SCAN single point, 2 runs (spin-polarised, cell with vacuum): 7.2 min (112 atoms, 28 k-points) and 8.3 min (84 atoms, 35 k-points) on 32 vCPUs (AMD EPYC).", "r²SCAN relaxation in a fixed cell, 8 runs (6 k-points, spin-polarised, cell with vacuum): from 2.4 min (56 atoms, 6 steps) to 13 min (112 atoms, 11 steps) on 16 vCPUs (AMD EPYC), summing to 43 min.", "r²SCAN single point with band energies, 5 runs (spin-polarised): from 14 s (28 atoms, 18 k-points, bands at 1 k-point) to 16 min (112 atoms, 6 k-points, bands at 17 k-points, cell with vacuum) on 16 vCPUs (AMD EPYC), summing to 44 min.", "HSE06 single point (28 atoms, 18 k-points, spin-polarised): 53 s on 32 vCPUs (AMD EPYC).", "HSE06 single point, 2 runs (56 atoms, spin-polarised, cell with vacuum): 45 min (2 k-points) and 96 min (6 k-points) on 32 vCPUs (AMD EPYC).", "r²SCAN single point (84 atoms, 6 k-points, spin-polarised, cell with vacuum): 28 min on 16 vCPUs (AMD EPYC).", "HSE06 single point, unfinished, 2 runs (56 atoms, 6 k-points, spin-polarised, cell with vacuum): 6.3 h each on 32 vCPUs (AMD EPYC).", "Together these used 533 vCPU-hours.", "These runs were for 6 cuts of its faces together."]}}